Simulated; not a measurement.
{"formula": "Ba3Sr2Ag3", "space_group": "Cmcm", "property": "orbital make-up of the electronic states", "method": {"name": "r²SCAN, with Löwdin's projections of the states", "program": "our DFT code", "known_error": "In our tests on 61 crystals, our DFT code and VASP agreed within 0.05 eV on a centre and 1 point on a share nine times in ten, but another choice of orbitals often changes a share by 10 to 60% of itself, and typically moves a centre by 0.1 eV, or by 0.3 for an early metal's d and 0.7 for a metal's p."}, "notes": ["Our DFT code projects the states on free atoms' orbitals, made orthogonal by Löwdin's method, and our own script averages over energy, so counts and shares are approximate.", "A shell's centre is the mean energy of the middle 80% of its filled states, over all its element's atoms, and its marks are the means around their 10% and 90% points. Its count includes its share of the bonds, so a formally empty shell has one too.", "Energies are from the Fermi level, and states are counted down to −12 eV, or −17 for Ba 5p. A shell may have gaps between its marks, so its centre is a mean and needn't be a level. Weight in a distant band can pull a mark far out, and the centre too.", "Densities of states are of both spins, and are converged to about 5%, except beside narrow peaks and in dips. Those at the Fermi level are averaged over about 0.1 eV, so beside a steep edge they take in its tail.", "The rest of the states lies in shells that aren't named, such as most elements' outer s, or in no orbital, as between the atoms. Most metals' empty p shells aren't projected on, so their neighbours' counts and shares take in part of that weight.", "The empty d shells of Ba and Sr are projected on for the shares, and not for the counts.", "The d shells of Ba and Sr are wide enough to take in part of the neighbours' states, so their weight at the Fermi level can be too high.", "These states are calculated without spin–orbit coupling, which would split Ba 5p."], "caution": "The crystal's structure or ground state is in some doubt; see the notes after the results.", "structure": {"cell": {"a": 4.838, "b": 15.183, "c": 17.457}, "sites": [["Ba", "4c", 0, 0.1588, 0.25], ["Ba", "8f", 0, 0.4501, 0.1221], ["Sr", "8f", 0, 0.2721, 0.5817], ["Ag", "4c", 0, 0.8382, 0.25], ["Ag", "8f", 0, 0.0888, 0.0316]], "relaxed_in": "r²SCAN", "starting_structure": "a calculated one from the Alexandria database"}, "values": {"filled_shells": {"Ba 5p": {"electrons_per_atom": 6.0, "centre_eV": -14.63, "lower_mark_eV": -14.7, "upper_mark_eV": -14.5}, "Ag 4d": {"electrons_per_atom": 9.9, "centre_eV": -4.91, "lower_mark_eV": -5.3, "upper_mark_eV": -4.7}}, "states_at_the_fermi_level_per_eV_per_atom": 0.76, "mean_states_per_eV_per_atom_in_ranges_from_the_fermi_level": {"−1.5 to 0 eV": 0.56, "−0.3 to 0 eV": 0.61, "0 to 0.3 eV": 0.89, "0 to 1.5 eV": 1.3}, "shares_at_the_fermi_level_percent": {"Ba 5d": 47, "Sr 4d": 24, "Ag 4d": 1, "the rest": 28}, "states_at_the_fermi_level_per_eV_per_atom_of_its_element": {"Ba 5d": 0.95, "Sr 4d": 0.71, "Ag 4d": 0.027}}, "ground_state": {"method": "r²SCAN", "program": "our DFT code", "energy_above_hull_meV_per_atom": 40, "magnetic_order": "ferromagnetic", "kind_of_order_is_decided_in_this_method": false}, "notes_on_the_results": {"notes": ["Within 1.5 eV of the Fermi level the density of states, per eV and atom and averaged over about 0.1 eV, is highest (1.76) at +0.95 eV. It stays above half of that from +0.18 to +1.43 eV. Within 1.5 eV of the Fermi level it is lowest (0.30) at the lower end of that range.", "The remaining notes are on the crystal's structure and ground state.", "The magnetic order is undecided, since a rougher run with opposed spins, which are slight within the atomic spheres, ended near or below parallel spins and wasn't followed up. DFT often gives a metal weak moments that the real one lacks, so this one's may not be real."]}, "run_times": {"this_property": ["Our DFT code, r²SCAN single point with density of states, 8 runs (16 atoms, 784-point k-mesh for the density of states, spin-polarised): from 4.6 min (192 k-points) to 37 min (432 k-points) on 16 vCPUs, summing to 1.8 h.", "Of these, the runs added for the analysis of the shells (methods run: r²SCAN) used 9.3 vCPU-hours.", "Of these, the runs added for the analysis of the Fermi level (methods run: r²SCAN) used 19 vCPU-hours.", "A calculation may also rest on runs that weren't added for it."]}}